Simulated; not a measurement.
{"formula": "MgF2", "space_group": "Imma", "property": "Bader charges", "method": {"name": "r²SCAN, with Bader's analysis of the density", "program": "our DFT code", "known_error": "In our tests on over 100 crystals, our DFT code's and VASP's mean charges of an element differed by 0.01 e in the median, and by about 0.3 e at most, in perchlorates, where our DFT code's match a calculation with all the electrons."}, "notes": ["A Bader charge is not an oxidation state: in a salt it's usually smaller, and in an alloy it also counts how the atoms share the space.", "Our own script averages the atoms' charges, and gives any maximum of the density on a bond between two like atoms of a non-metal or metalloid to those atoms.", "The remaining notes are on the crystal's structure and ground state.", "The gap of a halide in r²SCAN is typically 25 to 35% too narrow, by our tests."], "structure": {"cell": {"a": 3.861, "b": 6.355, "c": 8.817}, "sites": [["Mg", "4e", 0, 0.25, 0.1109], ["F", "4a", 0, 0, 0], ["F", "4e", 0, 0.25, 0.3383]], "relaxed_in": "r²SCAN", "starting_structure": "a calculated one from the Alexandria database"}, "values": {"mean_charges_e": {"Mg": 1.8, "F": -0.9}, "mean_basin_volumes_Å3": {"Mg": 4.9, "F": 18.4}}, "ground_state": {"method": "r²SCAN", "program": "our DFT code", "energy_above_hull_meV_per_atom": 161, "magnetic_order": "none"}, "notes_on_the_results": {"notes": ["The basins leave out 23% of the cell, where the density is under 0.001 electrons per bohr³.", "The remaining notes are on the crystal's structure and ground state.", "The crystal lies 161 meV per atom above another structure of this formula, one from the Materials Project in space group P4_2/mnm."]}, "run_times": {"this_property": ["Our DFT code, r²SCAN single point with Bader charges (6 atoms, 360 k-points): 7 s on 4 vCPUs (AMD EPYC)."]}}